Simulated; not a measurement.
{"formula": "Mg2ZnIn", "space_group": "I4/mmm", "property": "plasma frequency and Fermi velocity", "method": {"name": "r²SCAN", "program": "The DFT code and BoltzTraP2 26.3.1", "known_error": "In our tests on 28 metals, its plasma frequencies missed the measured ones by 13% in the median and were mostly too high, most of all in the magnets Fe and FeSn, at 1.7 and 2.6 times the measured."}, "notes": ["BoltzTraP2 interpolated the bands from 288 irreducible k-points. The sums over the Fermi surface are at 300 K, without spin–orbit coupling. The plasma frequency is Drude's, unscreened. All electrons are taken to have one mean free path λ, which isn't calculated. Correlations that make electrons heavier are left out."], "caution": "The crystal's structure or ground state is in some doubt; see the notes after the results.", "values": {"plasma_frequency_eV": 8.94, "rms_fermi_velocity_1e5_m_per_s": 13.4, "resistivity_times_mean_free_path_1e-16_ohm_m2": 8.6, "lowest_plasma_frequency_eV": 8.89, "highest_plasma_frequency_eV": 9.02, "resistivity_times_mean_free_path_along_best_axis_1e-16_ohm_m2": 8.46, "resistivity_times_mean_free_path_along_worst_axis_1e-16_ohm_m2": 8.67}, "structure": {"cell": {"a": 4.351, "c": 8.465}, "sites": [["Mg", "4d", 0, 0.5, 0.25], ["Zn", "2a", 0, 0, 0], ["In", "2b", 0, 0, 0.5]], "relaxed_in": "r²SCAN", "starting_structure": "a calculated one from the Alexandria database"}, "ground_state": {"method": "r²SCAN", "program": "dft", "energy_above_hull_meV_per_atom": 69, "magnetic_order": "none"}, "notes_on_the_results": {"notes": ["The plasma frequency is 8.89 eV in the ab plane and 9.02 along c, with a root mean square of 8.94. On their own k-mesh, these sums have 0.34 states per eV and atom at the Fermi level.", "The resistivity times λ is 8.67 × 10⁻¹⁶ Ω m² in the ab plane and 8.46 along c, with a harmonic mean of 8.60.", "The remaining notes are on the crystal's structure and ground state.", "Another structure of this formula, one from Alexandria in space group P4/mmm, lies 14 meV per atom below the crystal."]}, "run_times": {"this_property": ["r²SCAN single point with band energies, 3 runs (4 atoms, 600 k-points): from 10 s (bands at 100 k-points) to 16 s (bands at 320 k-points) on 4 vCPUs (Intel Xeon), summing to 42 s.", "BoltzTraP2, band interpolation and Boltzmann transport, 2 runs (4 atoms): 9 s (4 bands, 100 irreducible k-points) and 10 s (5 bands, 288 irreducible k-points) on 4 vCPUs (AMD EPYC).", "Together these used 4.1 vCPU-minutes."]}}